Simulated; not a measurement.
{"formula": "Hg3PaS2Cl6", "space_group": "C2/m", "property": "relaxed structure and formation energy", "method": {"name": "r²SCAN+rVV10", "program": "dft", "known_error": "On compounds of Pa to Cm in our tests, with or without rVV10, it missed over 50 measured formation enthalpies by 0.07 to 0.08 eV per atom and 147 volumes by 2.2% on average. Its competing phases and elements may have used any of our builds. Put on one zero, their energies agreed within 0.13 meV per atom in nine of ten, but about one magnetic run in fifty ended in another state."}, "notes": ["The values with spin–orbit coupling rest on a further run, with no atom moved and the spins started along c. All the others leave it out. With Pa to Cm we haven't tested the coupling's effect on the formation energy against measurement, and it can differ much between functionals and between programs.", "The hull is built from a list of measured and predicted phases of these elements, in the same method. Most of those were relaxed by a learned potential and then loosely by DFT, which in a few left the potential's cell as it was.", "In our tests the cohesive energies of Th to Cm missed by up to 1 eV per atom.", "The states at the Fermi level are averaged over about 0.1 eV.", "A label such as Hg1 counts that element's sites, in the structure's order.", "Our list of phases has no other structure of this formula, so none was compared.", "Few compounds of Pa have been made, so a missing competing phase is likelier than usual.", "A partly filled 5f shell has several states in r²SCAN, and a calculation can end in one that is up to 0.1 eV per atom above the lowest, with another gap and another ranking of the magnetic orders.", "The moments on protactinium are the spins alone, without the orbital moment, which opposes the spin and is usually as large or larger. The real moments on protactinium, and their order, may be quite different, or they may vanish.", "Protactinium has no stable isotope, so this crystal is radioactive.", "r²SCAN+rVV10 can give a metal moments that are too large, or that the real one lacks, and can choose the wrong order."], "caution": "Some of these results are doubtful; see the notes after them.", "values": {"formation_energy_eV_per_atom": -1.229, "energy_above_hull_meV_per_atom": 55, "cohesive_energy_eV_per_atom": 3.16, "band_gap_eV": 0.0, "states_at_fermi_level_per_eV_per_atom": 0.27, "unenhanced_sommerfeld_coefficient_mJ_per_K2_per_mol_of_atoms": 0.63, "density_g_per_cm3": 5.58, "volume_Å3_per_atom": 27.54, "magnetic_order": "ferromagnetic", "kind_of_order_is_decided_in_this_method": false, "net_moment_μB_per_formula_unit": 0.92, "formation_energy_with_spin_orbit_eV_per_atom": -1.227, "band_gap_with_spin_orbit_eV": 0.0, "states_at_fermi_level_with_spin_orbit_per_eV_per_atom": 0.27, "dimensions_of_bonding": 3, "is_polar": false, "nearest_neighbours_Å": {"Hg–S": 2.43, "Pa–Cl": 2.62}, "neighbours": {"Hg1": "2 S at 2.43 Å (180° apart)", "Hg2": "2 S at 2.43 Å (180° apart) and 4 Cl (2 at 2.90 and 2 at 3.14 Å)", "Pa": "6 Cl (4 at 2.62 and 2 at 2.67 Å) [PaCl₆ octahedron, angles 87 to 93°]", "S": "3 Hg at 2.43 Å", "Cl1": "1 Pa at 2.67 Å and 2 Hg at 2.90 Å", "Cl2": "1 Pa at 2.62 Å and 1 Hg at 3.14 Å"}, "shortest_distances_of_other_pairs_Å": {"Hg–Hg": 3.75}, "lowest_mixture_of_other_formulas": [{"formula": "PaCl5", "space_group": "C2/c", "share_of_atoms": 0.4, "formation_energy_eV_per_atom": -2.158, "structure_is_from": "the Materials Project"}, {"formula": "Hg3S2Cl2", "space_group": "I2_13", "share_of_atoms": 0.233, "formation_energy_eV_per_atom": -0.562, "structure_is_from": "the Materials Project"}, {"formula": "HgS", "space_group": "P3_221", "share_of_atoms": 0.2, "formation_energy_eV_per_atom": -0.242, "structure_is_from": "the Materials Project"}, {"formula": "Hg3PaCl6", "space_group": "C2/m", "share_of_atoms": 0.167, "formation_energy_eV_per_atom": -1.447, "structure_is_by_analogy": true}], "energy_above_that_mixture_meV_per_atom": 55}, "structure": {"cell": {"a": 14.992, "b": 7.505, "c": 6.471, "beta": 114.77}, "sites": [["Hg", "2a", 0, 0, 0], ["Hg", "4e", 0.25, 0.25, 0], ["Pa", "2d", 0, 0.5, 0.5], ["S", "4i", 0.1757, 0, 0.1075], ["Cl", "4i", 0.4049, 0, 0.0465], ["Cl", "8j", 0.1153, 0.2463, 0.4756]], "relaxed_in": "r²SCAN+rVV10", "before_relaxation": {"source": "a calculated one from the Alexandria database", "space_group": "C2/m", "cell": {"a": 15.935, "b": 7.624, "c": 7.401, "beta": 109.53}, "sites": [["Hg", "2a", 0, 0, 0], ["Hg", "4e", 0.25, 0.25, 0], ["Pa", "2d", 0, 0.5, 0.5], ["S", "4i", 0.1709, 0, 0.0664], ["Cl", "4i", 0.4263, 0, 0.1302], ["Cl", "8j", 0.1083, 0.2639, 0.4748]]}}, "notes_on_the_results": {"notes": ["DFT reaches this structure both by itself and after a learned potential has taken the relaxation's first steps. No distortion of lower symmetry was looked for, except any that an order of spins or orbitals brings, so the crystal may be unstable against one.", "The crystal's relaxation moved far from the starting structure.", "Through its 2 S, Hg1 shares corners with 4 Hg (Hg–S–Hg 119°). Through its 2 S and 4 Cl, Hg2 shares edges with 2 Hg and 2 Pa, and corners with 2 Hg (Hg–S–Hg 119°). Through its 6 Cl, Pa shares edges with 4 Hg.", "The crystal's strongest bonds, judged by their lengths, formed layers before its relaxation, and now form a three-dimensional network. A bond that joins them, Hg–Cl, has shortened from 3.26 to 2.90 Å.", "The formation energy is relative to solid Hg, tetragonal Pa, orthorhombic S₈ and Cl₂ molecules.", "The magnetic order is undecided, since the lowest states are too close to rank with confidence.", "Its Fermi level lies about 0.3 eV above a gap of about 2.1 eV, with 1 electron between them for every 12 atoms. r²SCAN puts the filled 5f levels of protactinium too high and the empty ones too low, which can close a gap, and then makes its magnetic order unreliable. Such salts are usually insulators, so the real crystal may well have a gap."]}, "run_times": {"relaxation_and_ground_state": ["The learned potential PET-MAD, first guess at the structure, which DFT may not use (12 atoms): 10 s on 4 vCPUs (AMD EPYC).", "r²SCAN+rVV10 single point, 3 runs (12 atoms): from 20 s (60 k-points, light settings) to 44 s (30 k-points, spin-polarised) on 4 vCPUs (Intel Xeon), summing to 1.7 min.", "r²SCAN+rVV10 single point, 14 runs (spin-polarised, light settings): from 10 s (12 atoms, 60 k-points) to 25 s (24 atoms, 24 k-points) on 16 vCPUs (Intel Xeon), summing to 3.6 min.", "r²SCAN+rVV10 relaxation, 7 runs (spin-polarised): from 20 s (12 atoms, 48 k-points, 2 steps) to 4.2 min (24 atoms, 192 k-points, 2 steps) on 16 vCPUs (Intel Xeon), summing to 8.2 min.", "r²SCAN+rVV10 single point with band energies, 2 runs (12 atoms, 384 k-points, spin-polarised): 54 s (bands at 37 k-points) and 67 s (bands at 238 k-points) on 16 vCPUs (Intel Xeon).", "r²SCAN+rVV10 single point with density of states (12 atoms, 60 k-points, 480-point k-mesh for the density of states, spin-polarised): 15 s on 16 vCPUs (AMD EPYC).", "r²SCAN+rVV10+SOC single point with density of states (12 atoms, 60 k-points, 480-point k-mesh for the density of states): 1.8 min on 16 vCPUs (Intel Xeon).", "Together these used 4.3 vCPU-hours."]}}